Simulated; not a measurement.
{"formula": "LiIrCdH6", "space_group": "F-43m", "property": "relaxed structure and formation energy", "method": {"name": "r²SCAN", "program": "dft", "known_error": "On compounds other than oxides and halides in our tests, it missed measured formation enthalpies by 0.06 eV per atom and volumes by 1.6% on average. Its competing phases and elements may have used any of our builds. Put on one zero, their energies agreed within 0.13 meV per atom in nine of ten, but about one magnetic run in fifty ended in another state."}, "notes": ["A learned potential took the relaxation's first steps, and DFT finished it. No distortion of lower symmetry was looked for, except any that an order of spins or orbitals brings, so the crystal may be unstable against one.", "The values with spin–orbit coupling rest on a further run, with no atom moved. All the others leave it out.", "The hull is built from a list of measured and predicted phases of these elements, in the same method. Most of those were relaxed by a learned potential and then loosely by DFT, which in a few left the potential's cell as it was.", "In our tests the cohesive energies of 22 transition metals missed by 0.4 eV per atom on average, and a compound carries its elements' errors in proportion.", "The formation energy leaves out zero-point energy, which matters with so much hydrogen.", "The formation energy is relative to bcc Li, fcc Ir, hcp Cd and H₂ molecules.", "The gap in r²SCAN is typically 20 to 30% too narrow, by our tests."], "caution": "Some of these results are doubtful; see the notes after them.", "structure": {"cell": {"a": 6.787}, "sites": [["Li", "4a", 0, 0, 0], ["Ir", "4c", 0.25, 0.25, 0.25], ["Cd", "4b", 0.5, 0.5, 0.5], ["H", "24g", 0.0061, 0.25, 0.25]], "relaxed_in": "r²SCAN", "before_relaxation": {"source": "a calculated one, made by putting other elements into a structure from the Materials Project or the Crystallography Open Database and relaxing it with the learned potential PET-OMat", "space_group": "F-43m", "cell": {"a": 6.821}, "sites": [["Li", "4a", 0, 0, 0], ["Ir", "4c", 0.25, 0.25, 0.25], ["Cd", "4b", 0.5, 0.5, 0.5], ["H", "24g", 0.005, 0.25, 0.25]]}}, "values": {"formation_energy_eV_per_atom": -0.279, "energy_above_hull_meV_per_atom": 0, "cohesive_energy_eV_per_atom": 2.92, "band_gap_eV": 3.8, "gap_is_direct": false, "least_direct_gap_eV": 4.29, "density_g_per_cm3": 6.75, "volume_Å3_per_atom": 8.68, "magnetic_order": "none", "formation_energy_with_spin_orbit_eV_per_atom": -0.277, "band_gap_with_spin_orbit_eV": 3.77, "least_direct_gap_with_spin_orbit_eV": 4.06, "dimensions_of_bonding": 3, "is_polar": false, "nearest_neighbours_Å": {"Ir–H": 1.66, "Cd–H": 2.4, "Li–H": 2.4}, "neighbours": {"Li": "12 H at 2.40 Å [LiH₁₂ cuboctahedron]", "Ir": "6 H at 1.66 Å, 4 Li at 2.94 Å and 4 Cd at 2.94 Å [IrH₆ octahedron]", "Cd": "12 H at 2.40 Å and 4 Ir at 2.94 Å [CdH₁₂ cuboctahedron]", "H": "1 Ir at 1.66 Å, 2 Li at 2.40 Å and 2 Cd at 2.40 Å"}, "shortest_distances_of_other_pairs_Å": {"Li–Cd": 3.39}, "lowest_mixture_of_other_formulas": [{"formula": "Ir2Cd3H12", "space_group": "P1", "share_of_atoms": 0.63, "formation_energy_eV_per_atom": -0.099, "structure_is_by_analogy": true}, {"formula": "Li3IrH6", "space_group": "Pnma", "share_of_atoms": 0.37, "formation_energy_eV_per_atom": -0.531, "structure_is_from": "the Materials Project"}], "energy_above_that_mixture_meV_per_atom": -20}, "notes_on_the_results": {"notes": ["Through its 12 H, Li shares faces with 4 Ir and 6 Cd, and corners with 12 Li. Through its 6 H, Ir shares faces with 4 Li and 4 Cd. Through its 12 H, Cd shares faces with 6 Li and 4 Ir, and corners with 12 Cd.", "Another structure of this formula, one built by analogy with a form of LiMgIrH₆, in space group P-43m, lies 1 meV per atom above the crystal, which counts as a tie, and has nearly the same volume.", "The relaxed crystal is itself among the listed phases, one from our own calculations.", "No moments survive from a start with parallel spins.", "The band gap is indirect, from a point near k = (0.33, 0.33, 0.01) to X. The least direct gap lies at a point near k = (0.78, 0, 0). Here k is in the reciprocal axes of the conventional cell."]}, "run_times": {"relaxation_and_ground_state": ["r²SCAN single point, 3 runs (9 atoms): from 4 s (4×4×4 k-mesh) to 7 s (8×8×8 k-mesh) on 4 vCPUs (AMD EPYC), summing to 18 s.", "r²SCAN relaxation (9 atoms, 5×5×5 k-mesh, 6 steps): 5 s on 4 vCPUs (AMD EPYC).", "r²SCAN single point with band energies, 3 runs (9 atoms, 5×5×5 k-mesh): from 4 s (bands at 26 k-points) to 6 s (bands at 48 k-points) on 4 vCPUs (AMD EPYC), summing to 14 s.", "r²SCAN+SOC single point with band energies (9 atoms, 4×4×4 k-mesh, bands at 10 k-points): 6 s on 4 vCPUs (AMD EPYC).", "Together these used 2.9 vCPU-minutes."]}}